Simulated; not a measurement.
{"formula": "HoVO4", "space_group": "I4_1/amd", "property": "the elastic constants, and the bulk, shear and Young's moduli", "method": {"name": "small strains, starting from the crystal as relaxed in revPBE+D3", "program": "our DFT code", "run_in": "revPBE+D3", "as_run": ["Our DFT code strained the relaxed crystal, in revPBE+D3."], "in_general": "The cell is strained slightly along each independent direction, its atoms are relaxed, and the elastic constants are read from the stresses, in the ground state's own method and magnetic order. The moduli are Hill's means for a dense polycrystal at 0 K. They say how a perfect crystal gives at first, and nothing of when it yields or breaks. Our DFT code, VASP or ABINIT gives the forces and stresses, and our own scripts fit the constants to them. Outside our DFT code they also relax the atoms, and they correct VASP's stress for its cutoff.", "caveats": ["Our PAW files hold the 4f electrons of Ho in the core, as those of a trivalent ion, so its 4f moments and levels are left out unless a method treats that shell by name."]}, "notes": ["Our DFT code strained the relaxed crystal, in revPBE+D3."], "caution": "Some of these results are doubtful; see the notes after them.", "structure": {"origin_choice": 2, "cell": {"a": 7.115, "c": 6.281}, "sites": [["Ho", "4a", 0, 0.75, 0.125], ["V", "4b", 0, 0.25, 0.375], ["O", "16h", 0, 0.0643, 0.2008]], "relaxed_in": "revPBE+D3", "starting_structure": "a measured one from the Crystallography Open Database"}, "values": {"bulk_modulus_in_GPa": 136, "shear_modulus_in_GPa": 51, "Young's_modulus_in_GPa": 136}, "notes_on_the_results": {"notes": ["Elastic constants in GPa (atoms relaxed under strains of about 1%, x along a and y in the plane of a and b): C₁₁ = 252, C₁₂ = 48.9, C₁₃ = 84.4, C₃₃ = 300, C₄₄ = 45.9, C₆₆ = 17.4.", "A polycrystal, by Hill's mean: bulk modulus 136 GPa, shear modulus 51.0 GPa, Young's modulus 136 GPa, Poisson's ratio 0.33. The crystal is so anisotropic that the mean is only a rough guide, since Reuss's and Voigt's bounds put the shear modulus between 41.1 and 61.0 GPa."]}, "run_times": {"this_calculation": ["Our DFT code, revPBE+D3 relaxation in a fixed cell for the elastic constants, 4 runs (12 atoms, 5×5×5 k-mesh): from 17 s (4 steps) to 57 s (6 steps) on 4 vCPUs, summing to 2.1 min."]}}